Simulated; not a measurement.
{"formula": "Bi12GeO20", "space_group": "I23", "property": "the electronic and static permittivities, Born charges and optical vibrations at Γ", "method": {"name": "the dielectric response, starting from the crystal as relaxed in PBE0", "program": "our DFT code", "run_in": "PBE0", "by_quantity": ["birefringence: PBE0, of the electrons alone, at long wavelengths; in size", "refractive index: PBE0, of the electrons alone, at long wavelengths"], "in_general": "Perturbation theory gives the electronic permittivity and, except in most magnets, the Born charges. Where it can't take the ground state's functional, another stands in. Harmonic vibrations give the ions' part. Against measurements, r²SCAN's electronic permittivity was typically 5% off (HSE06's 2%), at worst 31% high or 66% low, and the top frequency 3%. Across 120 crystals, r²SCAN's static permittivity was typically 4% off below 20, and 21% above. Our DFT code gives the electrons' response and force constants. A repeat uses VASP. Our own scripts take slopes where runs give only forces or Berry phases, impose symmetry and sum rules, find the modes, and apply Gonze and Lee's formulas.", "caveats": ["Our DFT code calculated the response to a field and the vibrations at Γ by perturbation theory in PBE0, for the relaxed crystal. The force constants come from a coarser k-mesh than usual, and are corrected by the change that r²SCAN shows between the two. The field's k-mesh was a little too coarse. So the response is corrected by two thirds of the change that r²SCAN shows from that mesh to a converged one, since HSE06's electronic permittivity changed by about that share in our tests."]}, "values": {"electronic_permittivity": 5.24, "static_permittivity": 43.1, "refractive_index": 2.288, "birefringence": 0, "lowest_optical_vibration_at_Γ_in_cm⁻¹": 39, "highest_vibration_at_Γ_without_the_longitudinal_shift_in_cm⁻¹": 721, "highest_vibration_at_Γ_with_the_longitudinal_shift_in_cm⁻¹": 721}, "structure": {"cell": {"a": 10.209}, "sites": [["Bi", "24f", 0.0176, 0.1766, 0.6817], ["Ge", "2a", 0, 0, 0], ["O", "8c", 0.1, 0.1, 0.1], ["O", "8c", 0.3061, 0.3061, 0.3061], ["O", "24f", 0.0135, 0.3658, 0.2553]], "relaxed_in": "PBE0", "starting_structure": "a measured one from the Crystallography Open Database"}, "notes_on_the_results": {"notes": ["Our DFT code calculated the response to a field and the vibrations at Γ by perturbation theory in PBE0, for the relaxed crystal. The force constants come from a coarser k-mesh than usual, and are corrected by the change that r²SCAN shows between the two. The field's k-mesh was a little too coarse. So the response is corrected by two thirds of the change that r²SCAN shows from that mesh to a converged one, since HSE06's electronic permittivity changed by about that share in our tests. Uncorrected, its mean is 5.14.", "Electronic permittivity ε∞, with the ions held: 5.24. Well below the gap and above the vibrations, the mean gives a refractive index of 2.288.", "Born charges in e, as means over directions: Bi +4.25 (principal values +3.35, +4.34 and +5.05), Ge +3.26, O1 −2.62, O2 −2.82 (principal values −3.62, −3.62 and −1.24), O3 −2.70 (principal values −4.11, −2.50 and −1.50).", "Static permittivity, with the ions free and the cell held: 43.1. Of the 37.9 that the ions add to the mean, 10.6 comes from the vibration at 95 cm⁻¹ (kinetic energy 67% Bi and 23% O), 8.98 from that at 39 cm⁻¹ (90% Bi) and 3.77 from that at 46 cm⁻¹ (91% Bi). The polar vibrations' mean frequency, weighted by what each adds and taken over inverse squares, is 62 cm⁻¹.", "Optical vibrations at Γ, without the longitudinal shift, run from 39 to 721 cm⁻¹, and number 96. The lowest one's kinetic energy is 90% Bi, and the highest one's 100% O. With the field that a long polar wave brings, the polar vibrations reach 699 cm⁻¹ at most, so the highest frequency is still the 721 of one that isn't polar."]}, "run_times": {"this_calculation": ["Our DFT code, PBE0 DFPT Γ-point phonons with their ground state (33 atoms, 2×2×2 k-mesh): 27 min on 32 vCPUs (Intel Xeon).", "Our DFT code, r²SCAN DFPT Γ-point phonons with their ground state, 2 runs (33 atoms): 13 min (2×2×2 k-mesh) and 19 min (3×3×3 k-mesh) on 16 vCPUs (Intel Xeon).", "Our DFT code, PBE0 single point (33 atoms, 2×2×2 k-mesh): 66 s on 16 vCPUs (Intel Xeon).", "Our DFT code, PBE0 DFPT permittivity and Born charges with their ground state (33 atoms, 2×2×2 k-mesh): 2.6 min on 32 vCPUs (AMD EPYC).", "Our DFT code, r²SCAN DFPT permittivity and Born charges with their ground state, 2 runs (33 atoms): 83 s (2×2×2 k-mesh) and 2.9 min (3×3×3 k-mesh, 4×4×4 k-mesh for the field's response in a reduced basis) on 16 vCPUs.", "Together these used 26 vCPU-hours."]}}